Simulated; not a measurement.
{"formula": "Ti2WO6", "space_group": "C2/m", "property": "vacancy", "of": {"defect": "W vacancy", "charge": 0}, "method": {"name": "r²SCAN+U (U = 1.4 eV on Ti and 3 eV on W) supercell, relaxed in a fixed cell", "program": "dft", "known_error": ""}, "notes": ["Only the neutral defect was calculated, though in a crystal with a gap a charged one may cost less.", "The values leave out spin–orbit coupling.", "The remaining notes are on the crystal's structure and ground state.", "The gap in r²SCAN+U may be too narrow, but a U on Mo or W can also open a gap in a crystal that is really a metal.", "The magnetic orders were compared without spin–orbit coupling, which is strong on W, and can change which is lowest.", "r²SCAN+U can choose the wrong magnetic order, or give one to a crystal that really has none.", "With a U, an order of the d orbitals can distort a crystal far more than it really does."], "structure": {"cell": {"a": 5.029, "b": 8.639, "c": 4.423, "beta": 90.74}, "sites": [["Ti", "4g", 0, 0.3354, 0], ["W", "2c", 0, 0, 0.5], ["O", "4i", 0.3442, 0, 0.2352], ["O", "8j", 0.166, 0.1675, 0.7626]], "relaxed_in": "r²SCAN+U (U = 1.4 eV on Ti and 3 eV on W)", "starting_structure": "a calculated one from the Alexandria database"}, "values": {"formation_energy_with_its_atom_put_in_its_element_eV": null, "element_as": null, "change_of_net_moment_muB": null}, "ground_state": {"method": "r²SCAN+U", "program": "dft", "energy_above_hull_meV_per_atom": 56, "magnetic_order": "ferromagnetic"}, "notes_on_the_results": {"notes": ["Its energy isn't settled. With the atom put back, the supercell doesn't return to the crystal's state, but stays 0.40 eV above it. In a supercell of 72 atoms that repeats every 10.0 Å, the calculation gave 2.37 eV for the vacancy, against W's fitted energy. Relaxed again without the vacancy, the supercell stays 0.40 eV above the undistorted crystal, so the vacancy is set against the undistorted one, with only 0.05 eV taken off for that. The cell's net moment changed by −6.00 μB. A lone vacancy's energy in this crystal may be very different, so nothing here counts as a value. A learned potential (PET-OMat) gave DFT its first guess. Five further starting structures for DFT had a new bond or two between the vacancy's anions, or one anion moved into the empty site. One of the first kind gave the lowest form, though those anions moved apart again.", "The remaining notes are on the crystal's structure and ground state.", "The crystal's structure is within 0.1 Å of space group P-31m.", "The crystal's relaxation began in space group P-31m with 9 atoms in the primitive cell, and didn't keep that symmetry.", "The gap depends on the magnetic order: on the k-points of the final runs in r²SCAN+U, an order with opposed spins at +1.7 meV per W has a gap about 0.5 eV wider than the given order's."]}, "run_times": {"this_property": ["The learned potential PET-OMat, relaxations of a supercell with a vacancy (71 atoms, 1 defect position): 61 s on 16 vCPUs (AMD EPYC).", "r²SCAN+U relaxation in a fixed cell, 22 runs (3×3×3 k-mesh, spin-polarised): from 3.9 min (71 atoms, 9 steps) to 55 min (71 atoms, 24 steps) on 16 vCPUs, summing to 7.6 h.", "r²SCAN+U single point, 2 runs (9 atoms, spin-polarised): 15 s (216 k-points) and 96 s (512 k-points) on 4 vCPUs (Intel Xeon).", "r²SCAN+U single point, 3 runs (4×4×4 k-mesh, spin-polarised): from 2.2 min (71 atoms) to 14 min (72 atoms) on 16 vCPUs (Intel Xeon), summing to 20 min.", "Together these used 127 vCPU-hours.", "Its runs, timed or not, include those on the perfect crystal, but not any shared ones behind its element's energy."]}}